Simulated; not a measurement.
{"layers_of": "CH3O", "formula": "CH3O", "series": "Only the coverage changes.", "face": "Ni₂Al₃(10-11)", "about": "Part of a network of reactions for the thermal atomic layer deposition of Ni2Al3 on itself. The slab was cut from the crystal at rev-vdW-DF2's lattice (a = 4.023, c = 4.895 Å), and is 8.5 Å thick, with its lowest 56% of atoms held and Al outermost. In rev-vdW-DF2 it had the lowest surface energy of 27 endings of 9 low-index faces that aren't polar, each in its smallest cell, at chemical potentials midway between those of the film's equilibria with its two neighbouring solids. In rev-vdW-DF2's tests of this slab with Cl, CO and an adatom, a finer k-mesh than the energies' moved an energy of adsorption by up to 0.01 eV (0.9%), a wider cell (where the site was the same) by 0.01 eV (0.9%), and more held layers by 0.04 eV (2.9%), where the percentages are of those energies' mean size.", "method": "Plane-wave PAW DFT in our DFT code. rev-vdW-DF2 made the structures and vibrations, from starts that learned potentials proposed, and r²SCAN+rVV10, optB88-vdW and RPBE are single points on those structures. optB88-vdW is close kin to rev-vdW-DF2, so their agreement shows little. RPBE has no dispersion, so it binds large fragments too weakly, to the slab and to each other. A star marks what is adsorbed. Energies are electronic, with no zero-point energy unless they say so. PET-MAD ran with D3 dispersion. The slab is Al60Ni30, with its lowest 50 atoms held, in a cell of 1.21 nm² by 25 Å, with a dipole correction. Its k-mesh is 2×2 shifted for structures and 3×3 for energies, which are extrapolated from a Gaussian smearing of 0.2 eV. Each energy had a search for lower electronic states. rev-vdW-DF2's also tested for a magnet, and the other methods have spin only where it found one. Each layer is the lowest that was found with every copy whole and touching the slab, and with no atom of the slab over about 1.8 Å from its site. It has to repeat with the cell, so an order that doesn't fit is missed. Copies may not come within bonding distance, of about 1.25 single bonds, except by metal, Si or B atoms, or as bare P. Nothing here tests a layer against breaking up, or against a compound of the film.", "known_errors": ["Against 9 binding energies of H, O and small molecules on Ru, Rh and Ir, derived from measurements, the mean absolute error was 0.33 eV (29% of the mean size) in rev-vdW-DF2, 0.49 (43%) in r²SCAN+rVV10, 0.33 (29%) in optB88-vdW and 0.29 (25%) in RPBE. In rev-vdW-DF2, all of them were too strong. RPBE's error is mostly that of NH₃ and two alkanes, which it binds too weakly or not at all. In rev-vdW-DF2, 7 differences between them of over 0.2 eV (0.61 on average) were 25% off, and 100% had the right sign. So rev-vdW-DF2 missed our pass mark (0.2 eV and 25%, with differences under 50% off and 85% right in sign). Trends between faces are barely tested. No measured case had a halogen, a precursor or a large ligand, or was on Mo or a compound.", "Against the 7 densest layers seen in vacuum on Ru and Rh, the mean absolute error was 0.10 of a layer (17% of the mean size) in rev-vdW-DF2, 0.14 (23%) in r²SCAN+rVV10, 0.10 (17%) in optB88-vdW and 0.08 (14%) in RPBE. Ours end where one more molecule binds by under 30 kT, partly at assumed temperatures, and Cl's and Br's were 56% and 31% too dense in rev-vdW-DF2, though slow sticking may limit the measured ones. Against 2 measured falls of binding with coverage on Ru, the mean absolute error was 0.18 eV (41% of the mean size) in rev-vdW-DF2, 0.15 (34%) in r²SCAN+rVV10, 0.18 (40%) in optB88-vdW and 0.07 (16%) in RPBE. So rev-vdW-DF2 met our pass mark (20% in the layers, and 0.2 eV and 50% in the falls). No measured case was of a large ligand, or on Mo or a compound.", "For 42 random fragments and faces, a search twice as long from another seed differed by 0.010 eV a copy on average over 216 counts (4% of their mean change with coverage), and 0.24 at worst, where no atom of the slab had moved by over 0.8 Å. Where one had, it was 0.037 eV a copy on average over 69 counts (11% of their mean change with coverage), and 0.23 at worst.", "In 54 random cases with no spin in the narrower cells, VASP's r²SCAN+rVV10 gave the changes in a copy's mean energy with coverage within 0.011 eV of this program's on average (2.4% of their mean size), and 0.05 eV at worst."], "search": "At each count the learned potential PET-MAD began 48 to 128 relaxations, of ordered and random arrangements and of changes to the lowest. Another learned potential also ranked the lowest, with short anneals. DFT relaxed up to 5 of each count, and a lower one may exist.", "reaction": "CH4(g) + H2O(g) → CH3O* + 1.5 H2(g)", "how_to_read": "A further copy's energy is the mean for those added since the row before. Structures have z from the clean slab's highest atom, and leave out H. Distances between copies leave out H. Only the last listed copy vibrates, with everything else still, and it needn't be a typical one.", "clean_face_in_rev-vdW-DF2": {"sides_Å": [[11.72, 0.0], [-5.55, 10.32]], "repeats_of_its_smallest_cell": 5, "work_function_eV": 3.87, "highest_atoms_Å": "Ni -1.27 9.65 -1.27; Ni 0.83 1.39 -1.27; Ni 2.19 7.58 -1.27; Ni 5.64 5.52 -1.28; Ni 9.09 3.45 -1.27; Ni 6.43 2.92 -1.21; Ni 2.98 4.98 -1.21; Ni 9.88 0.86 -1.21; Ni -3.93 9.11 -1.21; Ni -0.48 7.05 -1.21; Al 5.34 1.11 0.00; Al 1.90 3.17 0.00; Al 3.25 9.36 0.00; Al 6.70 7.30 0.00; Al -1.56 5.23 0.00; Al 7.98 1.59 -0.06; Al 4.53 3.67 -0.06; Al 5.88 9.85 -0.06; Al -2.38 7.78 -0.06; Al 1.07 5.72 -0.06; Al 0.63 8.89 -0.01; Al 2.72 0.63 0.00; Al 4.08 6.82 0.00; Al 7.53 4.76 -0.01; Al -0.73 2.70 -0.01"}, "layers": [{"copies": 1, "per_nm²": 0.8, "each_further_copy_eV": {"rev-vdW-DF2": -0.81, "r²SCAN+rVV10": -0.79, "optB88-vdW": -0.94, "RPBE": -0.22, "range": "0.72 eV, 104% of their mean size (0.15 eV without RPBE)", "signs": "agree"}, "in_rev-vdW-DF2": {"copies_by_their_bonds": {"O to 2 Al": 1}, "bonds_to_the_slab_Å": {"O–Al": "1.93 to 1.94"}, "mean_bader_charge_e": -0.94, "work_function_eV": 3.59, "largest_move_of_a_slab_atom_Å": 0.36, "the_last_copy's_wavenumbers_cm-1": "87 117 123 214 326 332 993 1125 1149 1414 1435 1438 2881 2969 3007", "structure_Å": "C 1.51 7.48 2.78; O 0.82 7.32 1.53"}}, {"copies": 3, "per_nm²": 2.5, "each_further_copy_eV": {"rev-vdW-DF2": -0.65, "r²SCAN+rVV10": -0.63, "optB88-vdW": -0.8, "RPBE": 0.06, "range": "0.86 eV, 161% of their mean size (0.17 eV without RPBE)", "signs": "differ, but only by RPBE's"}, "mean_of_all_copies_eV": {"rev-vdW-DF2": -0.7, "r²SCAN+rVV10": -0.68, "optB88-vdW": -0.84, "RPBE": -0.03}, "in_rev-vdW-DF2": {"copies_by_their_bonds": {"O to 2 Al": 3}, "bonds_to_the_slab_Å": {"O–Al": "1.90 to 1.96"}, "to_the_nearest_other_copy_Å": "2.94 to 3.82", "mean_bader_charge_e": -0.95, "work_function_eV": 3.14, "largest_move_of_a_slab_atom_Å": 0.47, "the_last_copy's_wavenumbers_cm-1": "110 115 163 229 315 384 975 1116 1149 1405 1435 1436 2907 2975 2991", "structure_Å": "C 7.08 2.73 2.78; O 7.82 3.06 1.60; C -0.50 7.72 2.73; O -0.77 8.44 1.52; C 7.73 6.16 2.76; O 7.07 5.90 1.51"}}, {"copies": 5, "per_nm²": 4.1, "each_further_copy_eV": {"rev-vdW-DF2": -0.52, "r²SCAN+rVV10": -0.44, "optB88-vdW": -0.69, "RPBE": 0.18, "range": "0.87 eV, 190% of their mean size (0.25 eV without RPBE)", "signs": "differ, but only by RPBE's"}, "mean_of_all_copies_eV": {"rev-vdW-DF2": -0.63, "r²SCAN+rVV10": -0.59, "optB88-vdW": -0.78, "RPBE": 0.05}, "in_rev-vdW-DF2": {"copies_by_their_bonds": {"O to 2 Al": 5}, "bonds_to_the_slab_Å": {"O–Al": "1.88 to 1.98"}, "to_the_nearest_other_copy_Å": "2.97 to 3.89", "mean_bader_charge_e": -0.96, "work_function_eV": 2.83, "largest_move_of_a_slab_atom_Å": 0.44, "the_last_copy's_wavenumbers_cm-1": "92 122 148 211 308 328 1001 1128 1151 1412 1429 1438 2862 2949 2986", "structure_Å": "C 7.06 2.79 2.74; O 7.82 3.07 1.56; C -0.87 9.19 2.71; O -0.70 8.40 1.53; C 7.91 6.23 2.66; O 7.26 5.98 1.41; C 0.23 1.32 2.76; O -0.51 1.15 1.55; C 2.39 6.95 2.76; O 2.59 6.27 1.51"}}, {"copies": 7, "per_nm²": 5.8, "each_further_copy_eV": {"rev-vdW-DF2": -0.39, "r²SCAN+rVV10": -0.4, "optB88-vdW": -0.58, "RPBE": 0.44, "range": "1.02 eV, 225% of their mean size (0.19 eV without RPBE)", "signs": "differ, but only by RPBE's"}, "mean_of_all_copies_eV": {"rev-vdW-DF2": -0.56, "r²SCAN+rVV10": -0.53, "optB88-vdW": -0.72, "RPBE": 0.16}, "in_rev-vdW-DF2": {"copies_by_their_bonds": {"O to 2 Al": 5, "O to 1 Al": 2}, "bonds_to_the_slab_Å": {"O–Al": "1.76 to 1.95"}, "to_the_nearest_other_copy_Å": "2.94 to 3.14", "mean_bader_charge_e": -0.92, "work_function_eV": 2.98, "largest_move_of_a_slab_atom_Å": 0.53, "the_last_copy_is_bonded": "O to 2 Al", "the_last_copy's_wavenumbers_cm-1": "107 111 177 231 311 378 978 1116 1153 1404 1432 1440 2896 2971 2977", "structure_Å": "C 2.53 7.09 2.73; O 2.67 6.37 1.51; C 7.49 6.12 2.66; O 7.54 6.01 1.22; C -2.28 9.12 2.93; O -1.90 8.13 2.01; C 4.08 3.83 2.92; O 4.85 4.24 1.82; C 7.24 2.60 2.76; O 7.85 2.98 1.52; C -1.05 0.74 2.81; O -0.36 1.05 1.60; C -0.44 4.27 2.66; O -1.09 3.95 1.42"}}, {"copies": 10, "per_nm²": 8.3, "mean_of_all_copies_eV": {"rev-vdW-DF2": -0.41, "r²SCAN+rVV10": -0.38, "optB88-vdW": -0.58, "RPBE": 0.43}, "in_rev-vdW-DF2": {"copies_by_their_bonds": {"O to 2 Al": 10}, "bonds_to_the_slab_Å": {"O–Al": "1.86 to 2.03"}, "to_the_nearest_other_copy_Å": "2.75 to 3.02", "mean_bader_charge_e": -0.95, "work_function_eV": 2.3, "largest_move_of_a_slab_atom_Å": 0.89, "the_last_copy's_wavenumbers_cm-1": "188 211 237 302 327 370 991 1121 1153 1403 1426 1451 2903 2972 3000", "structure_Å": "C 8.22 2.94 2.98; O 7.92 3.07 1.60; C 1.81 10.01 2.60; O 1.89 9.21 1.41; C -1.22 8.59 2.93; O -0.93 8.31 1.56; C 7.90 6.43 2.61; O 7.28 6.04 1.38; C 4.98 4.70 2.82; O 5.36 4.08 1.60; C 2.23 6.56 2.80; O 2.55 6.20 1.46; C 10.56 -1.43 2.75; O 10.29 -0.64 1.58; C 0.91 1.15 2.74; O 1.26 0.25 1.68; C -0.41 4.38 2.54; O -1.16 4.05 1.38; C 4.07 1.60 2.65; O 4.13 0.90 1.41"}}, {"copies": 11, "per_nm²": 9.1, "mean_of_all_copies_eV": {"rev-vdW-DF2": -0.34, "r²SCAN+rVV10": -0.33, "optB88-vdW": -0.52, "RPBE": 0.55}, "in_rev-vdW-DF2": {"copies_by_their_bonds": {"O to 2 Al": 10, "O to 1 Al": 1}, "bonds_to_the_slab_Å": {"O–Al": "1.75 to 2.07"}, "to_the_nearest_other_copy_Å": "2.67 to 2.88", "mean_bader_charge_e": -0.93, "work_function_eV": 2.38, "largest_move_of_a_slab_atom_Å": 0.92, "the_last_copy_is_bonded": "O to 2 Al", "the_last_copy's_wavenumbers_cm-1": "208 240 281 298 343 423 1018 1124 1144 1413 1434 1449 2946 3002 3042", "structure_Å": "C 6.31 0.32 2.61; O 5.65 0.06 1.38; C -0.40 1.25 2.60; O -0.86 2.23 1.74; C 5.81 8.09 2.46; O 5.67 7.16 1.38; C -0.10 7.67 2.78; O 0.77 7.72 1.66; C 5.55 4.26 3.01; O 5.84 4.36 1.62; C 3.03 6.82 3.01; O 2.97 6.19 1.72; C -2.82 9.56 3.02; O -2.73 9.42 1.60; C 0.24 4.56 2.61; O 0.06 5.07 1.27; C 2.99 2.31 2.56; O 2.27 1.92 1.39; C -3.18 5.93 2.62; O -2.94 5.12 1.47; C 8.40 2.53 2.97; O 7.89 2.54 1.64"}}, {"copies": 13, "per_nm²": 10.8, "mean_of_all_copies_eV": {"rev-vdW-DF2": -0.15, "r²SCAN+rVV10": -0.16, "optB88-vdW": -0.32, "RPBE": 0.81}, "in_rev-vdW-DF2": {"copies_by_their_bonds": {"O to 2 Al": 11, "O to 1 Al": 2}, "bonds_to_the_slab_Å": {"O–Al": "1.76 to 2.00"}, "to_the_nearest_other_copy_Å": "2.65 to 2.78", "work_function_eV": 2.3, "largest_move_of_a_slab_atom_Å": 1.05, "the_last_copy_is_bonded": "O to 2 Al", "the_last_copy's_wavenumbers_cm-1": "186 262 276 304 354 499 1012 1148 1169 1435 1449 1465 2902 2985 3081", "structure_Å": "C 2.37 4.77 2.35; O 2.35 5.94 1.57; C 3.62 10.30 2.26; O 2.69 10.34 1.15; C 1.24 8.03 2.95; O 0.56 7.90 1.70; C -2.07 8.84 3.03; O -2.45 9.12 1.68; C 8.33 2.85 3.02; O 7.94 2.74 1.66; C 5.94 0.70 2.52; O 5.57 0.24 1.22; C -0.74 5.40 2.71; O -0.38 5.29 1.33; C -0.10 2.31 3.07; O -0.71 2.60 1.85; C 3.09 1.95 2.78; O 2.45 1.72 1.53; C 5.62 4.22 3.13; O 5.74 4.32 1.72; C 6.61 9.54 2.94; O 6.68 10.15 1.66; C 4.49 7.13 3.33; O 4.72 7.18 1.95; C 7.95 6.29 2.26; O 8.47 5.37 1.31"}}, {"copies": 14, "per_nm²": 11.6, "mean_of_all_copies_eV": {"rev-vdW-DF2": -0.03, "r²SCAN+rVV10": -0.06, "optB88-vdW": -0.2, "RPBE": 0.95}, "in_rev-vdW-DF2": {"copies_by_their_bonds": {"O to 2 Al": 10, "O to 1 Al": 4}, "bonds_to_the_slab_Å": {"O–Al": "1.77 to 1.97"}, "to_the_nearest_other_copy_Å": "2.65 to 3.05", "mean_bader_charge_e": -0.91, "work_function_eV": 2.33, "largest_move_of_a_slab_atom_Å": 1.45, "the_last_copy_is_bonded": "O to 2 Al", "the_last_copy's_wavenumbers_cm-1": "223 284 317 371 479 517 1040 1151 1195 1435 1437 1485 2959 3034 3066", "structure_Å": "C -2.47 8.77 2.94; O -1.91 8.22 1.75; C 10.45 2.34 2.91; O 10.02 2.07 1.58; C 0.53 8.54 4.11; O 0.62 8.42 2.73; C 2.65 1.67 2.30; O 3.05 1.93 0.94; C 5.12 7.59 2.64; O 5.19 7.50 1.21; C 7.71 3.32 3.11; O 7.61 3.32 1.68; C 4.59 4.04 3.40; O 4.64 4.29 2.03; C 5.64 0.94 2.65; O 5.23 0.24 1.47; C -4.16 6.13 2.40; O -3.98 6.21 0.98; C 6.36 10.16 3.44; O 6.44 10.12 2.04; C -1.14 5.76 3.07; O -1.56 5.10 1.91; C 2.46 6.50 3.00; O 2.54 6.63 1.58; C 3.04 10.10 2.32; O 2.40 10.60 1.13; C 1.14 4.12 2.16; O 0.71 3.30 1.09"}}, {"copies": 15, "per_nm²": 12.4, "mean_of_all_copies_eV": {"rev-vdW-DF2": 0.19, "r²SCAN+rVV10": 0.17, "optB88-vdW": 0.02, "RPBE": 1.19}, "in_rev-vdW-DF2": {"copies_by_their_bonds": {"O to 2 Al": 8, "O to 1 Al": 4, "O to 3 Al": 3}, "bonds_to_the_slab_Å": {"O–Al": "1.80 to 2.20"}, "to_the_nearest_other_copy_Å": "2.60 to 2.78", "mean_bader_charge_e": -0.92, "work_function_eV": 2.15, "largest_move_of_a_slab_atom_Å": 1.75, "the_last_copy_is_bonded": "O to 1 Al", "the_last_copy's_wavenumbers_cm-1": "205 252 283 344 366 459 1100 1134 1153 1442 1463 1470 2822 2882 2908", "structure_Å": "C 5.51 8.47 1.85; O 5.13 7.87 0.61; C 3.03 9.60 2.78; O 2.84 8.80 1.61; C -1.42 5.16 2.96; O -1.73 4.73 1.63; C 3.75 3.14 2.07; O 3.25 2.49 0.87; C -2.61 7.72 4.16; O -2.21 7.82 2.84; C 7.45 6.43 2.07; O 7.86 6.18 0.70; C 6.57 3.94 3.32; O 6.99 3.87 1.99; C 2.97 0.21 2.96; O 3.24 -0.19 1.62; C 6.05 1.17 2.06; O 6.89 0.63 1.02; C -5.46 10.61 3.35; O -5.20 10.96 2.03; C 9.07 2.35 3.17; O 9.35 2.08 1.80; C 1.63 6.22 3.06; O 1.20 6.44 1.74; C 0.19 8.72 3.68; O 0.11 8.82 2.25; C 0.75 3.13 2.66; O 0.45 3.29 1.27; C 4.42 6.17 3.56; O 4.27 5.93 2.20"}}, {"copies": 16, "per_nm²": 13.2, "mean_of_all_copies_eV": {"rev-vdW-DF2": 0.5, "r²SCAN+rVV10": 0.49, "optB88-vdW": 0.34, "RPBE": 1.56}, "in_rev-vdW-DF2": {"copies_by_their_bonds": {"O to 2 Al": 9, "O to 1 Al": 4, "C to 1 Al; O to 3 Al": 2, "O to 3 Al": 1}, "bonds_to_the_slab_Å": {"C–Al": "2.45 to 2.50", "O–Al": "1.80 to 2.20"}, "to_the_nearest_other_copy_Å": "2.48 to 2.71", "mean_bader_charge_e": -0.91, "work_function_eV": 2.25, "largest_move_of_a_slab_atom_Å": 1.52, "the_last_copy_is_bonded": "O to 2 Al", "the_last_copy's_wavenumbers_cm-1": "249 296 306 359 398 455 1010 1100 1130 1424 1451 1474 3045 3098 3141", "structure_Å": "C 4.39 1.25 1.92; O 3.49 1.41 0.78; C 5.86 8.82 2.89; O 6.09 8.89 1.47; C -3.89 6.62 2.47; O -4.19 6.37 1.10; C -0.84 6.59 2.16; O -1.57 6.78 0.95; C 0.29 9.00 3.41; O 0.20 8.90 2.02; C -1.60 0.91 4.05; O -1.45 1.06 2.66; C 3.86 3.60 3.48; O 3.50 3.63 2.12; C 7.10 2.61 3.13; O 7.37 2.70 1.73; C 5.18 5.73 2.45; O 5.81 4.64 1.84; C 0.22 3.61 1.74; O -0.05 4.40 0.56; C 7.63 0.20 2.07; O 7.37 0.07 0.65; C 3.18 7.88 2.71; O 3.62 8.09 1.37; C 1.57 5.56 3.35; O 1.80 5.76 2.00; C 9.37 4.15 3.08; O 9.14 4.49 1.71; C 1.29 1.48 3.13; O 1.00 0.86 1.89; C -2.59 9.23 3.13; O -2.68 9.23 1.71"}}], "denser_layers": "The search stopped once further copies bound over 3.5 eV more weakly than a lone one on PET-MAD. ", "lower_structures": ["In rev-vdW-DF2, with 15 in the cell, a start in which one of the slab's atoms left its site ended 1.34 eV a cell lower, so that layer is at best metastable.", "In rev-vdW-DF2, with 16 in the cell, a start in which one of the slab's atoms left its site ended 5.07 eV a cell lower, so that layer is at best metastable."], "whether_the_methods_agree_on_further_copies": {"margin_eV": 0.05, "on_each_member's_sign": {"agree": 1, "disagree": 3}, "on_each_pair's_order": {"agree": 5, "disagree": 0, "too_close_to_tell": 1}}, "doubts": ["Some of these results are doubtful; see the notes after them."], "notes_on_the_results": {"doubts": ["The layer of 15 had the program's warning on its electronic state: density in vacuum.", "With 10, 11, 13, 14, 15, 16 in the cell, atoms of the slab move by up to 1.8 Å, which the listed structures don't show. So those energies include a lifting of atoms or a rebuilding of the face, which wasn't searched for itself. They can lie several eV a cell above the lowest, so no further copy's energy is listed between such a row and the next."]}, "run_times": ["a search for a fragment's layers with the learned potential PET-MAD (175 atoms): 10,531 s on 16 vCPUs (AMD EPYC).", "anneals by molecular dynamics, and relaxations with a learned potential, and not DFT, 10 runs (95 to 170 atoms): 47 to 105 s each on one shared H100.", "relaxations with a learned potential, and not DFT, 10 runs (95 to 170 atoms): 1 to 8 s each on one shared H100.", "rev-vdW-DF2 relaxation of a slab in our DFT code, 43 runs (90 to 170 atoms): 31 to 1,541 s each on 16 vCPUs (AMD EPYC, Intel Xeon).", "rev-vdW-DF2 single point on a slab in our DFT code, with a search for lower electronic states, 12 runs (90 to 170 atoms): 43 to 1,567 s each on 16 vCPUs (AMD EPYC, Intel Xeon).", "r²SCAN+rVV10 single point on a slab in our DFT code, with a search for lower electronic states, 11 runs (90 to 170 atoms): 124 to 551 s each on 16 vCPUs (AMD EPYC, Intel Xeon).", "optB88-vdW single point on a slab in our DFT code, with a search for lower electronic states, 11 runs (90 to 170 atoms): 32 to 110 s each on 16 vCPUs (AMD EPYC, Intel Xeon).", "RPBE single point on a slab in our DFT code, with a search for lower electronic states, 11 runs (90 to 170 atoms): 39 to 76 s each on 16 vCPUs (AMD EPYC, Intel Xeon).", "rev-vdW-DF2 force constants of an adsorbate by finite differences in our DFT code, 10 runs (95 to 170 atoms): 486 to 848 s each on 16 vCPUs (AMD EPYC, Intel Xeon)."]}